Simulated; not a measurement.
{"formula": "Ag3Au8Al2", "space_group": "P2/m", "property": "optical response and colour of a metal", "method": {"name": "r²SCAN", "program": "dft", "known_error": "In our tests on 21 metals, its reflectance near 633 nm missed the measured one by 4 percentage points in the median, but by 19 to 28 in copper, TiN and AuAl₂, and in an earlier test by 38 in VN."}, "notes": ["The spectrum is that of independent particles, without local fields or spin–orbit coupling. The free electrons' damping isn't calculated, but taken as 0.1 eV. The transitions between bands are smeared by 0.1 eV, and their lifetimes, which would smooth peaks and dips, are left out.", "A reflectance is a flat surface's at normal incidence, and the colour is that of its mirror reflection in daylight. They and ε are means over polarisations. The film is free-standing and has that mean ε, and the sunlight is AM1.5G. The sphere is far smaller than the wavelength, and a value for a range is a mean over photon energy.", "r²SCAN puts the filled d bands of Ag and Au too high, so any transitions from them begin too low, in a true metal by some tenths of an eV.", "The lowest plasmon is taken as the first energy at which ε₁ rises through zero with an ε₂ under 2, or under 5 if that zero is sharp."], "structure": {"cell": {"a": 7.524, "b": 4.239, "c": 8.397, "beta": 116.45}, "sites": [["Ag", "1a", 0, 0, 0], ["Ag", "2n", 0.2943, 0.5, 0.9995], ["Au", "2m", 0.1355, 0, 0.7382], ["Au", "2m", 0.3978, 0, 0.2599], ["Au", "2n", 0.137, 0.5, 0.2729], ["Au", "2n", 0.3369, 0.5, 0.6739], ["Al", "2m", 0.2388, 0, 0.4755]], "relaxed_in": "r²SCAN", "starting_structure": "a calculated one from the Alexandria database"}, "values": {"unscreened_plasma_energy_of_free_electrons_eV": 6.55, "least_unscreened_plasma_energy_over_polarisations_eV": 5.74, "polarisation_of_plasmon_and_onset": "in the direction in which the crystal conducts best", "lowest_plasmon_eV": null, "interband_onset_eV": null, "reflectance_percent": {"450 nm": 69, "550 nm": 78, "633 nm": 80, "650 nm": 81}, "permittivity_at_633_nm": {"ε1": -18, "ε2": 10}, "interband_ε2": {"0.5 eV": 108, "0.75 eV": 59, "1 eV": 34, "1.25 eV": 21, "1.5 eV": 14, "2 eV": 9.3, "3 eV": 4.9, "5 eV": 4.3}, "plasmonic_quality_−ε1/ε2_at_633_nm": 1.7, "colour_CIELAB": {"L*": 91, "a*": -2, "b*": 8, "C*": 8}, "sunlight_absorbed_by_an_opaque_piece_percent": 19, "daylight_through_a_10_nm_film_percent": 35, "width_of_hyperbolic_range_eV": 0.0, "absorption_of_a_small_sphere_in_water_um2_per_um3": {"400 to 700 nm": 26, "700 to 1350 nm": 2.0}, "mean_interband_ε2_from_800_to_2500_nm": 41}, "ground_state": {"method": "r²SCAN", "program": "dft", "energy_above_hull_meV_per_atom": 43, "magnetic_order": "none"}, "notes_on_the_results": {"notes": ["The free electrons' plasma energy is 6.55 eV (7.6 along b, 6.2 along a and 5.7 perpendicular to the ab plane). The plasmon is given for light polarised in the direction in which the crystal conducts best. That polarisation's ε₁ first rises through zero at 7.89 eV, but with an ε₂ of 2.6 that is too damped to count as a plasmon. With such a loss a zero counts only if its width is under a fifth of its energy, and this one's width is more than that energy. That polarisation has no plasmon up to 22 eV.", "For light polarised in the direction in which the crystal conducts best, the ε₂ of the transitions between bands is already over 1 at 0.3 eV, the lowest energy that is looked at, so no onset is given.", "At 633 nm, by axis, ε is −20 + 8.2i along b, −19 + 9.4i along a and −15 + 13i perpendicular to the ab plane. Depending on the polarisation, the reflectance runs from 74 to 85%, a contrast of 11 points.", "The absorption of a small sphere of it in water has no strong, clear peak between 0.5 and 5 eV, but rises to 91 μm² per μm³ by 5 eV. The sphere's plasmon needs ε₁ near −3.5 and a small ε₂.", "From 5.72 eV to 7.88 eV, ε₁ is negative for one polarisation and positive for another. But to count as hyperbolic it has to be larger in size than ε₂ in both, and no such range is 0.05 eV wide. Within that stretch it comes nearest at 6.32 eV, where ε is −0.64 + 3.5i along b and 0.52 + 3.6i perpendicular to the ab plane.", "The remaining notes are on the crystal's structure and ground state.", "The crystal's structure is within 0.1 Å of space group Cmmm."]}, "run_times": {"this_property": ["r²SCAN single point with independent-particle optics (13 atoms, 240 k-points, 120-point k-mesh for the optics, 181 bands, k·p interpolation between the k-points): 47 s on 16 vCPUs (AMD EPYC)."]}}